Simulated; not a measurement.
{"formula": "Bi2NpMoO8", "space_group": "C2/m", "property": "magnetic ground state among collinear orders", "method": {"name": "r²SCAN+U (U = 1 eV on Np and 2.7 eV on Mo)", "program": "dft", "known_error": "Our tests don't give its error for the magnetic order of a compound of Np or Pu, and it can choose the wrong order, or give one to a crystal that really has none."}, "notes": ["The moments are spins alone, and a site's is that within a sphere whose radius is about 0.4 of its atom's shortest bond. That holds only a third to three quarters of a 4d or 5d ion's spin.", "A label such as O1 counts that element's sites, in the structure's order.", "The values with spin–orbit coupling rest on a further run, with no atom moved and the spins started along c. All the others leave it out. A small change in an actinide's spin doesn't show that the coupling matters little.", "The moments on neptunium are the spins alone, without the orbital moment, which opposes the spin and is usually as large or larger. The real moments on neptunium, and their order, may be quite different, or they may vanish.", "The gap in r²SCAN+U may be too narrow, but a U on Mo or W can also open a gap in a crystal that is really a metal."], "caution": "Some of these results are doubtful; see the notes after them.", "values": {"magnetic_order": "ferromagnetic", "kind_of_order_is_decided_in_this_method": true, "net_moment_μB_per_formula_unit": 3.0, "magnetisation_T": 0.2, "site_moments_μB": {"Np": 1.13, "Mo": 1.09, "O1": -0.05, "O4": -0.03, "O3": -0.06}, "with_spin_orbit": {"sizes_of_spin_moments_μB": {"Np": 1.03, "Mo": 1.09}, "net_spin_moment_μB_per_formula_unit": 2.92}, "without_it_on_the_same_k_points": {"sizes_of_spin_moments_μB": {"Np": 1.13, "Mo": 1.09}, "net_spin_moment_μB_per_formula_unit": 3.0}, "list_of_orders": [{"order": "parallel spins", "energy_meV_per_magnetic_atom": 0}, {"order": "spins opposed in none of the Mo–Np pairs at 3.40 Å, half of the Np–Np pairs at 5.13 Å and none at 7.16 Å", "energy_meV_per_magnetic_atom": 1.0}, {"order": "spins opposed in none of the Mo–Np pairs at 3.40 Å, all of the Np–Np pairs at 5.13 Å and none at 7.16 Å", "energy_meV_per_magnetic_atom": 1.8}, {"order": "spins opposed in all of the Mo–Np pairs at 3.40 Å, half of the Np–Np pairs at 5.13 Å and all at 7.16 Å", "energy_meV_per_magnetic_atom": 45}, {"order": "Mo opposed to Np (spins opposed in all of the Mo–Np pairs at 3.40 Å, none of the Np–Np pairs at 5.13 Å and none at 7.16 Å)", "energy_meV_per_magnetic_atom": 50}]}, "structure": {"cell": {"a": 7.357, "b": 7.157, "c": 6.802, "beta": 91.98}, "sites": [["Bi", "4i", 0.4868, 0, 0.737], ["Np", "2a", 0, 0, 0], ["Mo", "2c", 0, 0, 0.5], ["O", "4g", 0, 0.2725, 0], ["O", "4h", 0, 0.2821, 0.5], ["O", "4i", 0.1701, 0, 0.2489], ["O", "4i", 0.1813, 0, 0.7327]], "relaxed_in": "r²SCAN+U (U = 1 eV on Np and 2.7 eV on Mo)", "starting_structure": "a calculated one from the Alexandria database"}, "ground_state": {"method": "r²SCAN+U", "program": "dft", "energy_above_hull_meV_per_atom": 225}, "notes_on_the_results": {"notes": ["By their coarse meshes of k-points, the list's energies can be several meV off.", "The crystal's relaxation began in space group Cmmm with 12 atoms in the primitive cell, and didn't keep that symmetry.", "This is the lowest state found from 12 collinear starts. The list's distances and energies, per Np or Mo atom, are from rougher runs with fewer k-points, on the structure relaxed from parallel spins. With the full k-points, and relaxed only where that promised a gain, the best other state of short period (spins opposed in none of the Mo–Np pairs at 3.40 Å, all of Np–Np at 5.13 Å and none at 7.16 Å) lies 1.8 meV per Np or Mo atom higher. An order that turns over less often, as with two layers up and two down, or unevenly, as with one spin in four, lies closer to parallel spins, at +1.1 meV per Np or Mo atom with the full k-points, but isn't counted as the best other state. The list leaves out further states, from +3.1 up.", "The electrons with a U may settle in several states, and this is the lowest that a search found in this cell. The orbitals with a U have less symmetry than the starting structure, and the atoms were free to follow. An order of f orbitals can distort a crystal far more here than it really does. A run that starts from free atoms' orbitals, with high parallel spins, ends instead in another insulating state. That lies 3 meV per atom above the lowest state that a search of the orbitals finds, with both on a starting guess that a learned potential had relaxed and DFT hadn't."]}}